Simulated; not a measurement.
{"formula": "CuCoBrCl3", "space_group": "P1", "property": "electric field gradients and quadrupole couplings", "method": {"name": "r²SCAN+U+rVV10 (U = 2.3 eV on Co)", "program": "dft", "known_error": "In our tests on 74 crystals, none a known magnet or with a U, 83 quadrupole couplings lay typically 10% from the measured ones, but small ones can be far off, and in four salts with nearly degenerate d orbitals Fe's Mössbauer splittings were mostly 1.6 to 3 times too large."}, "notes": ["The gradients are for atoms at rest. Vzz is the tensor's principal value of largest size. A coupling is the size of eQVzz/h, for the isotope's tabulated quadrupole moment Q (Stone, IAEA, INDC(NDS)-0833, 2021). A site's number counts its element's sites in the structure's order.", "The gradients are those of the magnetic state, whose order, uneven filling of the orbitals or slight distortion can give a site a gradient or an asymmetry that the structure's symmetry forbids. Where it makes a site's atoms differ, the largest is given. An NQR line leaves out the hyperfine field of that order, which would split it.", "The remaining notes are on the crystal's structure and ground state.", "r²SCAN binds monovalent Cu in halides too weakly against divalent Cu and the metal, by 0.3 to 0.5 eV for each Cu atom in our tests against measurement. So it makes the real CuCl, CuBr and CuI unstable, and halides with less Cu too stable.", "r²SCAN+U+rVV10 can choose the wrong magnetic order, or give one to a crystal that really has none."], "caution": "Some of these results are doubtful; see the notes after them.", "values": {"sites": {"Cu": {"Vzz_1e21_V_per_m2": -13.2, "asymmetry": 0.09, "Vzz_axis": "at 72° to its shortest bond (to Cl)", "isotope": "63Cu", "quadrupole_coupling_size_MHz": 70.0, "highest_NQR_line_MHz": 35.0}, "Co": {"Vzz_1e21_V_per_m2": 2.58, "asymmetry": 0.26, "isotope": "59Co", "quadrupole_coupling_size_MHz": 26.3, "highest_NQR_line_MHz": 5.59}, "Br": {"Vzz_1e21_V_per_m2": -25.4, "asymmetry": 0.85, "isotope": "79Br", "quadrupole_coupling_size_MHz": 190, "highest_NQR_line_MHz": 106}, "Cl1": {"Vzz_1e21_V_per_m2": -11.3, "asymmetry": 0.94, "isotope": "35Cl", "quadrupole_coupling_size_MHz": 22.4, "highest_NQR_line_MHz": 12.7}, "Cl2": {"Vzz_1e21_V_per_m2": -11.1, "asymmetry": 0.88, "isotope": "35Cl", "quadrupole_coupling_size_MHz": 21.8, "highest_NQR_line_MHz": 12.2}, "Cl3": {"Vzz_1e21_V_per_m2": -11.4, "asymmetry": 0.92, "isotope": "35Cl", "quadrupole_coupling_size_MHz": 22.5, "highest_NQR_line_MHz": 12.7}}}, "structure": {"cell": {"a": 6.244, "b": 6.331, "c": 5.807, "alpha": 122.76, "beta": 122.63, "gamma": 88.74}, "sites": [["Cu", "1a", 0, 0, 0], ["Co", "1a", 0.7397, 0.2332, 0.4822], ["Br", "1a", 0.1208, 0.6173, 0.7757], ["Cl", "1a", 0.3536, 0.2996, 0.1858], ["Cl", "1a", 0.6771, 0.1569, 0.787], ["Cl", "1a", 0.8335, 0.8755, 0.1855]], "relaxed_in": "r²SCAN+U+rVV10 (U = 2.3 eV on Co)", "starting_structure": "a calculated one from the Open Quantum Materials Database"}, "ground_state": {"method": "r²SCAN+U+rVV10", "program": "dft", "energy_above_hull_meV_per_atom": 96, "magnetic_order": "ferromagnetic", "kind_of_order_is_decided_in_this_method": false}, "notes_on_the_results": {"notes": ["By Löwdin's projections, Cu's d orbitals hold 9.44 electrons, and dxy + dx²−y² − (dxz + dyz)/2 − dz² is −0.49, with z along the axis of Vzz. These counts move charge from anions to cations, so they compare only between sites with like neighbours, and to about 0.03 electron. A positive imbalance makes Vzz more positive, but uneven p orbitals, which aren't counted, often outweigh it.", "Where the asymmetry is near 1, Vzz's sign and axis say little.", "The remaining notes are on the crystal's structure and ground state.", "The crystal's relaxation moved far from the starting structure.", "The magnetic order is undecided, since the lowest states are too close to rank with confidence.", "The gap depends on the order: in r²SCAN+U+rVV10 and on the same k-points, another state, with opposed spins and no net moment, has a gap that is 0.13 eV wider.", "The electrons with a U may settle in several states, and this is the lowest that a search found in this cell.", "The crystal has moments on Cu, which has no U, and in our tests on such compounds the gap in r²SCAN+U+rVV10 was typically a third of HSE06's."]}, "run_times": {"this_property": ["r²SCAN+U+rVV10 single point with electric field gradients (6 atoms, 384 k-points, spin-polarised): 72 s on 16 vCPUs (Intel Xeon).", "r²SCAN+U+rVV10 single point (6 atoms, 384 k-points, spin-polarised): 93 s on 16 vCPUs (Intel Xeon).", "Together these used 44 vCPU-minutes."]}}